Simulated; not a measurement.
{"formula": "Pm2O3", "space_group": "C2/m", "property": "electronic permittivity and Born charges", "method": {"name": "HSE06 perturbation theory, with the ions held, on the structure from r²SCAN", "program": "our DFT code", "known_error": "In our tests of HSE06 on 19 crystals without moments, the electronic permittivity was typically 2% from the measured one, and at worst 35% too low, but no tested crystal had 4f in the core."}, "notes": ["The indices and the reflectance, at normal incidence, hold well below the gap and above the vibrations, and the polarisability is by Clausius and Mossotti's relation. A single permittivity is a mean over directions, and the single index and the reflectance follow from the mean electronic permittivity. The principal indices are listed lowest first, and the birefringence is their spread.", "Tensors have x along a and y in the plane of a and b, and a Born tensor is that of the atom at its site's listed position, with a row for each direction of the field. An element's sites are numbered in the structure's order.", "The structure's stability wasn't tested in HSE06.", "The remaining notes are on the crystal's structure and ground state.", "Pm is calculated as trivalent, with its 4f electrons held in the core, so their moment and levels are left out. Its PAW file is pslibrary's, regenerated with an added f projector that was set by agreement with VASP.", "The gap in r²SCAN is usually too narrow, but the 4f levels that are left out, above all Pr's and Tb's, can really lie inside a wide gap, and make the real one narrower still."], "caution": "Some of these results are doubtful; see the notes after them.", "structure": {"cell": {"a": 14.33, "b": 3.651, "c": 8.932, "beta": 99.88}, "sites": [["Pm", "4i", 0.1348, 0, 0.4883], ["Pm", "4i", 0.1903, 0, 0.1378], ["Pm", "4i", 0.4662, 0, 0.1883], ["O", "2a", 0, 0, 0], ["O", "4i", 0.0266, 0, 0.6557], ["O", "4i", 0.297, 0, 0.3737], ["O", "4i", 0.3247, 0, 0.0273], ["O", "4i", 0.371, 0, 0.7148]], "relaxed_in": "r²SCAN", "starting_structure": "a calculated one from the Open Quantum Materials Database"}, "values": {"electronic_permittivity": 4.03, "refractive_index": 2.01, "principal_refractive_indices": [1.982, 2.022, 2.022], "birefringence": 0.039, "reflectance_below_the_gap": 0.112, "electronic_polarisability_Å3_per_formula_unit": 9.21, "electronic_permittivity_tensor": [[3.94, 0, 0.03], [0, 4.09, 0], [0.03, 0, 4.08]], "born_charges_e": [{"site": "Pm1", "mean": 3.83, "tensor": [[3.74, 0, 0.06], [0, 3.89, 0], [0.01, 0, 3.86]]}, {"site": "Pm2", "mean": 3.83, "tensor": [[3.63, 0, -0.24], [0, 3.78, 0], [-0.18, 0, 4.08]]}, {"site": "Pm3", "mean": 3.91, "tensor": [[3.77, 0, 0.4], [0, 4.1, 0], [0.38, 0, 3.86]]}, {"site": "O1", "mean": -2.55, "tensor": [[-2.27, 0, 0.02], [0, -2.78, 0], [0.09, 0, -2.6]]}, {"site": "O2", "mean": -2.57, "tensor": [[-2.45, 0, 0.33], [0, -2.65, 0], [0.28, 0, -2.63]]}, {"site": "O3", "mean": -2.55, "tensor": [[-2.36, 0, -0.45], [0, -2.56, 0], [-0.48, 0, -2.74]]}, {"site": "O4", "mean": -2.59, "tensor": [[-2.81, 0, -0.07], [0, -2.38, 0], [-0.04, 0, -2.57]]}, {"site": "O5", "mean": -2.59, "tensor": [[-2.4, 0, -0.03], [0, -2.79, 0], [-0.02, 0, -2.58]]}]}, "ground_state": {"method": "r²SCAN", "program": "our DFT code", "energy_above_hull_meV_per_atom": 11, "magnetic_order_without_4f_moments": "none"}, "notes_on_the_results": {"notes": ["The field's k-mesh was a little too coarse. So HSE06's response is corrected by two thirds of the change that r²SCAN shows from that mesh to a converged one, since HSE06's electronic permittivity changed by about that share in our tests. Uncorrected, the mean electronic permittivity is 3.98.", "The remaining notes are on the crystal's structure and ground state.", "The crystal lies 11 meV per atom above another structure of this formula, one from the Materials Project in space group Ia-3."]}, "run_times": {"this_property": ["Our DFT code, HSE06 single point (15 atoms, 12 k-points): 37 s on 16 vCPUs (Intel Xeon).", "Our DFT code, HSE06 DFPT permittivity and Born charges with their ground state (15 atoms, 12 k-points): 3.0 min on 16 vCPUs (AMD EPYC).", "Our DFT code, r²SCAN DFPT permittivity and Born charges with their ground state (15 atoms, 12 k-points): 1.8 min on 4 vCPUs (Intel Xeon).", "Our DFT code, r²SCAN DFPT permittivity and Born charges with their ground state (15 atoms, 60 k-points, 80-point k-mesh for the field's response in a reduced basis, 192-point k-mesh for the sum of the electric susceptibility): 2.7 min on 16 vCPUs (Intel Xeon).", "Together these used 1.8 vCPU-hours."]}}